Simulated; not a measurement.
{"series": "Ions by the loss of H from PH₃₋ₙ(NEt2)ₙ, in the gas", "what_changes": "the number of H ligands that NEt2 replaces, n", "about": "These values are gathered from the members' own records, and the series may have further members that aren't given here. A pair of members is compared in the methods that have both. The methods disagree on it if two put it in opposite orders, each by more than any stated margin, and it's otherwise too close to tell if one is within that margin. Signs are counted likewise. A percentage is null where the mean size is within the margin. Agreement between methods doesn't show that they're right.", "quantities": [{"quantity": "the threshold at 0 K of dissociative attachment, with the electron on what is lost, in eV", "methods_and_checks": ["A threshold is the least energy that an electron has to bring for the parts at rest, with no barrier or resonance calculated, and a negative one means that the step gives out energy. Single points in PySCF, in a triple-zeta basis with diffuse functions (quadruple zeta for CCSD(T)), on ωB97X-D3(BJ) structures, with a shared spin–orbit shift and, unless the value is vertical, zero-point energy. A member may never have been made. Each ion has the lowest form that any start reached. Other isomers weren't searched for, and may lie lower. Thresholds of attachment aren't checked against measurements."], "members": [{"member": "e⁻ + PH3 → PH2 + H⁻", "ωB97M-V": 2.74, "PBE0-D3(BJ)": 2.78, "r²SCAN-D4": 2.67, "B2GP-PLYP-D3(BJ)": 2.87, "CCSD(T)": 2.75}, {"member": "e⁻ + PH2(NEt2) → PH(NEt2) + H⁻", "ωB97M-V": 2.34, "PBE0-D3(BJ)": 2.37, "r²SCAN-D4": 2.27, "B2GP-PLYP-D3(BJ)": 2.49, "CCSD(T)": 2.38}, {"member": "e⁻ + PH(NEt2)2 → P(NEt2)2 + H⁻", "ωB97M-V": 2.44, "PBE0-D3(BJ)": 2.47, "r²SCAN-D4": 2.33, "B2GP-PLYP-D3(BJ)": 2.59}], "agreement": {"margin": 0.05, "all methods": {"on_each_member's_sign": {"agree": 3, "disagree": 0}, "on_each_pair's_order": {"agree": 3, "disagree": 0}}, "PBE0-D3(BJ) against ωB97M-V": {"on_each_member's_sign": {"agree": 3, "disagree": 0}, "on_each_pair's_order": {"agree": 3, "disagree": 0}, "mean_difference": 0.0333, "mean_absolute_difference_as_percent_of_the_mean_size": 1.3, "mean_absolute_difference_in_changes_between_members_as_percent_of_their_mean_size": 2.5}, "r²SCAN-D4 against ωB97M-V": {"on_each_member's_sign": {"agree": 3, "disagree": 0}, "on_each_pair's_order": {"agree": 3, "disagree": 0}, "mean_difference": -0.0833, "mean_absolute_difference_as_percent_of_the_mean_size": 3.3, "mean_absolute_difference_in_changes_between_members_as_percent_of_their_mean_size": 10.0}, "B2GP-PLYP-D3(BJ) against ωB97M-V": {"on_each_member's_sign": {"agree": 3, "disagree": 0}, "on_each_pair's_order": {"agree": 3, "disagree": 0}, "mean_difference": 0.143, "mean_absolute_difference_as_percent_of_the_mean_size": 5.7, "mean_absolute_difference_in_changes_between_members_as_percent_of_their_mean_size": 5.0}, "CCSD(T) against ωB97M-V": {"on_each_member's_sign": {"agree": 2, "disagree": 0}, "on_each_pair's_order": {"agree": 1, "disagree": 0}, "mean_difference": 0.025, "mean_absolute_difference_as_percent_of_the_mean_size": 1.0, "mean_absolute_difference_in_changes_between_members_as_percent_of_their_mean_size": 7.5}}}, {"quantity": "the threshold at 0 K of dissociative ionisation, in eV", "methods_and_checks": ["A threshold is the least energy that an electron has to bring for the parts at rest, with no barrier or resonance calculated, and a negative one means that the step gives out energy. Single points in PySCF, in a triple-zeta basis with diffuse functions (quadruple zeta for CCSD(T)), on ωB97X-D3(BJ) structures, with a shared spin–orbit shift and, unless the value is vertical, zero-point energy. A member may never have been made. Each ion has the lowest form that any start reached. Other isomers weren't searched for, and may lie lower. The check that follows covers only the members that are marked as within it. On 16 measured thresholds of dissociative ionisation (of halomethanes, three hydrides and three carbonyls), ωB97M-V is off by a mean of 0.25 eV (2.1%), which passes the limit of 3% that was set beforehand, as do its trends."], "members": [{"member": "e⁻ + PH3 → PH2⁺ + H + 2 e⁻", "ωB97M-V": 13.18, "PBE0-D3(BJ)": 13.35, "r²SCAN-D4": 13.51, "B2GP-PLYP-D3(BJ)": 13.18, "CCSD(T)": 13.26}, {"member": "e⁻ + PH2(NEt2) → PH(NEt2)⁺ + H + 2 e⁻", "ωB97M-V": 9.55, "PBE0-D3(BJ)": 9.54, "r²SCAN-D4": 9.53, "B2GP-PLYP-D3(BJ)": 9.44, "CCSD(T)": 9.54}, {"member": "e⁻ + PH(NEt2)2 → P(NEt2)2⁺ + H + 2 e⁻", "ωB97M-V": 8.41, "PBE0-D3(BJ)": 8.37, "r²SCAN-D4": 8.32, "B2GP-PLYP-D3(BJ)": 8.26}], "agreement": {"margin": 0.05, "all methods": {"on_each_member's_sign": {"agree": 3, "disagree": 0}, "on_each_pair's_order": {"agree": 3, "disagree": 0}}, "PBE0-D3(BJ) against ωB97M-V": {"on_each_member's_sign": {"agree": 3, "disagree": 0}, "on_each_pair's_order": {"agree": 3, "disagree": 0}, "mean_difference": 0.04, "mean_absolute_difference_as_percent_of_the_mean_size": 0.7, "mean_absolute_difference_in_changes_between_members_as_percent_of_their_mean_size": 4.4}, "r²SCAN-D4 against ωB97M-V": {"on_each_member's_sign": {"agree": 3, "disagree": 0}, "on_each_pair's_order": {"agree": 3, "disagree": 0}, "mean_difference": 0.0733, "mean_absolute_difference_as_percent_of_the_mean_size": 1.4, "mean_absolute_difference_in_changes_between_members_as_percent_of_their_mean_size": 8.8}, "B2GP-PLYP-D3(BJ) against ωB97M-V": {"on_each_member's_sign": {"agree": 3, "disagree": 0}, "on_each_pair's_order": {"agree": 3, "disagree": 0}, "mean_difference": -0.0867, "mean_absolute_difference_as_percent_of_the_mean_size": 0.8, "mean_absolute_difference_in_changes_between_members_as_percent_of_their_mean_size": 3.1}, "CCSD(T) against ωB97M-V": {"on_each_member's_sign": {"agree": 2, "disagree": 0}, "on_each_pair's_order": {"agree": 1, "disagree": 0}, "mean_difference": 0.035, "mean_absolute_difference_as_percent_of_the_mean_size": 0.4, "mean_absolute_difference_in_changes_between_members_as_percent_of_their_mean_size": 2.5}}}, {"quantity": "the threshold at 0 K of dissociative attachment, with the electron on what remains, in eV", "methods_and_checks": ["A threshold is the least energy that an electron has to bring for the parts at rest, with no barrier or resonance calculated, and a negative one means that the step gives out energy. Single points in PySCF, in a triple-zeta basis with diffuse functions (quadruple zeta for CCSD(T)), on ωB97X-D3(BJ) structures, with a shared spin–orbit shift and, unless the value is vertical, zero-point energy. A member may never have been made. Each ion has the lowest form that any start reached. Other isomers weren't searched for, and may lie lower. Thresholds of attachment aren't checked against measurements."], "members": [{"member": "e⁻ + PH3 → PH2⁻ + H", "ωB97M-V": 2.28, "PBE0-D3(BJ)": 2.22, "r²SCAN-D4": 2.23, "B2GP-PLYP-D3(BJ)": 2.28, "CCSD(T)": 2.25}, {"member": "e⁻ + PH2(NEt2) → PH(NEt2)⁻ + H", "ωB97M-V": 2.36, "PBE0-D3(BJ)": 2.31, "r²SCAN-D4": 2.3, "B2GP-PLYP-D3(BJ)": 2.35, "CCSD(T)": 2.32}, {"member": "e⁻ + PH(NEt2)2 → P(NEt2)2⁻ + H", "ωB97M-V": 2.61, "PBE0-D3(BJ)": 2.57, "r²SCAN-D4": 2.53, "B2GP-PLYP-D3(BJ)": 2.6}], "agreement": {"margin": 0.05, "all methods": {"on_each_member's_sign": {"agree": 3, "disagree": 0}, "on_each_pair's_order": {"agree": 3, "disagree": 0}}, "PBE0-D3(BJ) against ωB97M-V": {"on_each_member's_sign": {"agree": 3, "disagree": 0}, "on_each_pair's_order": {"agree": 3, "disagree": 0}, "mean_difference": -0.05, "mean_absolute_difference_as_percent_of_the_mean_size": 2.1, "mean_absolute_difference_in_changes_between_members_as_percent_of_their_mean_size": 6.1}, "r²SCAN-D4 against ωB97M-V": {"on_each_member's_sign": {"agree": 3, "disagree": 0}, "on_each_pair's_order": {"agree": 3, "disagree": 0}, "mean_difference": -0.0633, "mean_absolute_difference_as_percent_of_the_mean_size": 2.6, "mean_absolute_difference_in_changes_between_members_as_percent_of_their_mean_size": 9.1}, "B2GP-PLYP-D3(BJ) against ωB97M-V": {"on_each_member's_sign": {"agree": 3, "disagree": 0}, "on_each_pair's_order": {"agree": 3, "disagree": 0}, "mean_difference": -0.00667, "mean_absolute_difference_as_percent_of_the_mean_size": 0.3, "mean_absolute_difference_in_changes_between_members_as_percent_of_their_mean_size": 3.0}, "CCSD(T) against ωB97M-V": {"on_each_member's_sign": {"agree": 2, "disagree": 0}, "on_each_pair's_order": {"agree": 1, "disagree": 0}, "mean_difference": -0.035, "mean_absolute_difference_as_percent_of_the_mean_size": 1.5, "mean_absolute_difference_in_changes_between_members_as_percent_of_their_mean_size": 12.5}}}]}